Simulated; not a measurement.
{"formula": "BaTiSiO5", "space_group": "C2/c", "property": "elastic stiffness", "method": {"name": "r²SCAN, from the stresses under small strains with the atoms relaxed, at 0 K", "program": "dft", "known_error": "In our tests of r²SCAN on semiconductors and insulators without moments, the bulk modulus was typically 6% from the measured one (167 crystals), and the shear modulus 4%, mostly too high (57)."}, "notes": ["The remaining notes are on the crystal's structure and ground state.", "The gap in r²SCAN is typically 20 to 30% too narrow, by our tests."], "caution": "Some of these results are doubtful; see the notes after them.", "structure": {"cell": {"a": 6.875, "b": 9.165, "c": 7.211, "beta": 113.52}, "sites": [["Ba", "4e", 0, 0.3342, 0.25], ["Ti", "4a", 0, 0, 0], ["Si", "4e", 0, 0.692, 0.25], ["O", "4e", 0, 0.0535, 0.25], ["O", "8f", 0.0837, 0.2029, 0.6112], ["O", "8f", 0.1923, 0.4154, 0.8966]], "relaxed_in": "r²SCAN", "starting_structure": "a calculated one from the Alexandria database"}, "values": {"bulk_modulus_GPa": null, "shear_modulus_GPa": null, "young_modulus_GPa": null, "poisson_ratio": null, "elastically_stable": null, "elastic_constants_GPa": null, "density_g_per_cm3": 4.68}, "ground_state": {"method": "r²SCAN", "program": "dft", "energy_above_hull_meV_per_atom": 70, "magnetic_order": "none"}, "notes_on_the_results": {"notes": ["Two cells with opposite strains lie on average 0.06 meV per atom lower than they would if their stress were linear in the strain, so the stresses give no reliable elastic constants. That happens where the structure is a shallow saddle at 0 K, so that a small strain of either sign tips its atoms off their places.", "A linear fit to the stresses all the same gives, in GPa, C₁₁ = 227, C₁₂ = 59.5, C₁₃ = 80.6, C₂₂ = 305, C₂₃ = 86.9, C₃₃ = 254, C₄₄ = −70.6, C₅₅ = 81.8, C₆₆ = 50.5, C₁₅ = 43.5, C₂₅ = 0.7, C₃₅ = −30.5, C₄₆ = 15.3 (atoms relaxed under strains of about 1%, x along a and y in the plane of a and b). By those the crystal would be mechanically unstable, but such a fit can't show that it is. These numbers may be far off, and don't count as results."]}, "run_times": {"this_property": ["r²SCAN relaxation in a fixed cell for the elastic constants, 9 runs (16 atoms, 100 k-points): from 10 s (3 steps) to 22 s (6 steps) on 16 vCPUs (AMD EPYC), summing to 2.2 min."]}}